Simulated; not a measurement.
{"formula": "Ca2In2S5", "space_group": "P-3m1", "property": "large polarons", "method": {"name": "r²SCAN+rVV10, by Fröhlich's model and Feynman's solution of it, from the band masses, the Born charges and the vibrations at Γ, with the response to a field in r²SCAN", "program": "dft", "known_error": "In our tests on six simple semiconductors and halides, the electrons' coupling lay within 20% of the value that follows from measurements in five (listed by Devreese, arXiv:cond-mat/0004497) and was half of it in CuCl (whose measured phonon we took from memory), and holes, edges of d or f bands and compounds of Pb, Bi or Po weren't tested."}, "notes": ["Spin–orbit coupling is left out. Where an edge is made of the levels of In, other than s levels, it can change that carrier's mass severalfold, and the other values change with the mass.", "Masses are in electron masses, at the polar phonons' energy from each band edge, and α is the Fröhlich coupling. The model leaves out short-range forces, which can trap a carrier whatever its α.", "The remaining notes are on the crystal's structure and ground state.", "The gap in r²SCAN+rVV10 is typically 20 to 30% too narrow, by our tests."], "caution": "Some of these results are doubtful; see the notes after them.", "structure": {"cell": {"a": 4.014, "c": 16.074}, "sites": [["Ca", "2d", "1/3", "2/3", 0.1024], ["In", "2d", "1/3", "2/3", 0.6567], ["S", "1a", 0, 0, 0], ["S", "2d", "1/3", "2/3", 0.4081], ["S", "2d", "1/3", "2/3", 0.8041]], "relaxed_in": "r²SCAN+rVV10", "starting_structure": "a calculated one, made by putting other elements into a structure from the Materials Project or the Crystallography Open Database and relaxing it with the learned potential PET-OMat"}, "values": {"electron_frohlich_coupling": null, "electron_polaron_binding_meV": null, "electron_polaron_mass_m_e": null, "hole_frohlich_coupling": null, "hole_polaron_binding_meV": null, "hole_polaron_mass_m_e": null, "mean_longitudinal_polar_phonon_meV": null}, "ground_state": {"method": "r²SCAN+rVV10", "program": "dft", "energy_above_hull_meV_per_atom": 40, "magnetic_order": "none"}, "notes_on_the_results": {"notes": ["A polar vibration is so soft that the coupling depends on small errors in the forces. The lowest polar one lies at 31 cm⁻¹, and its kinetic energy is 40% S, 31% In and 29% Ca. Adding (2.5 meV)² to the square of each vibration's energy changes the coupling by more than our limit of 8%.", "ε∞ is 5.06 and ε₀ is 10.9, and 1/ε∞ − 1/ε₀, as a mean over directions, is 0.104. The longitudinal polar modes that screen most lie between 4 and 50 meV. One mean stands for them only roughly. Of all this, only ε∞ counts as a value.", "Electrons, at Γ: the conductivity mass is 0.23, and α uses ⟨√m⟩² = 0.23. Summed over the polar modes, α is 1.26, and with a mean phonon of 26 meV the length √(ħ/2mω) is 25.3 Å. The polaron is bound by 32.8 meV, and its mass is 0.29. None of these numbers for the electrons counts as a value, since they rest on that soft vibration.", "Holes, at Γ: the conductivity mass is 1.6, and α uses ⟨√m⟩² = 1.6, over 2 bands. Summed over the polar modes, α is 3.05, and with a mean phonon of 27 meV the length √(ħ/2mω) is 9.4 Å. The polaron is bound by 85.3 meV, and its mass is 5.5. With the band's anisotropy, the coupling is taken to add to the polaron's mass as α = 4.72 would in a round band. The bands' mixing, which is left out, would make the polaron heavier. By direction and band, the masses run from about 0.30 to 54 or more, so one mass stands for them only roughly. None of these numbers for the holes counts as a value, since they rest on that soft vibration.", "With so narrow a calculated gap, ε∞ and a light band's mass can be far off, and the polarons' values with them."]}, "run_times": {"this_property": ["r²SCAN+rVV10 finite-difference Γ-point phonons with their ground state, 2 runs (9 atoms): 73 s (144 k-points) and 73 s (441 k-points) on 16 vCPUs.", "r²SCAN DFPT permittivity and Born charges with their ground state (9 atoms, 144 k-points, further k-points of its own for the field's response): 96 s on 4 vCPUs (Intel Xeon Platinum 8259CL).", "r²SCAN+rVV10 single point with band energies (9 atoms, 72 k-points, bands at 56 k-points): 12 s on 4 vCPUs (Intel Xeon Platinum 8488C).", "Together these used 46 vCPU-minutes."]}}